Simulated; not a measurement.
{"formula": "CaAgAs", "space_group": "P2_1/m", "property": "relaxed structure and formation energy", "method": {"name": "r²SCAN", "program": "dft", "known_error": "On compounds other than oxides and halides in our tests, it missed measured formation enthalpies by 0.06 eV per atom and volumes by 1.6% on average. Its competing phases and elements may have used any of our builds. Put on one zero, their energies agreed within 0.13 meV per atom in nine of ten, but about one magnetic run in fifty ended in another state."}, "notes": ["A learned potential took the relaxation's first steps, and DFT finished it. No distortion of lower symmetry was looked for, except any that an order of spins or orbitals brings, so the crystal may be unstable against one.", "The hull is built from a list of measured and predicted phases of these elements, in the same method. Most of those were relaxed by a learned potential and then loosely by DFT, which in a few left the potential's cell as it was.", "In our tests the cohesive energies of 22 transition metals missed by 0.4 eV per atom on average, and a compound carries its elements' errors in proportion.", "A label such as Ca1 counts that element's sites, in the structure's order.", "The formation energy is relative to fcc Ca, fcc Ag and black As (not its usual form)."], "caution": "Some of these results are doubtful; see the notes after them.", "structure": {"cell": {"a": 7.247, "b": 4.284, "c": 12.423, "beta": 90.19}, "sites": [["Ca", "2e", 0.0343, 0.25, 0.123], ["Ca", "2e", 0.1627, 0.25, 0.4177], ["Ca", "2e", 0.5361, 0.25, 0.2083], ["Ag", "2e", 0.1342, 0.25, 0.7069], ["Ag", "2e", 0.5005, 0.25, 0.5875], ["Ag", "2e", 0.6355, 0.25, 0.9587], ["As", "2e", 0.2498, 0.25, 0.9187], ["As", "2e", 0.7529, 0.25, 0.4141], ["As", "2e", 0.7572, 0.25, 0.7498]], "relaxed_in": "r²SCAN", "before_relaxation": {"source": "a calculated one from the Alexandria database", "space_group": "P2_1/m", "cell": {"a": 7.284, "b": 4.317, "c": 12.508, "beta": 90.3}, "sites": [["Ca", "2e", 0.0342, 0.25, 0.1225], ["Ca", "2e", 0.1627, 0.25, 0.4176], ["Ca", "2e", 0.5359, 0.25, 0.2085], ["Ag", "2e", 0.1338, 0.25, 0.7064], ["Ag", "2e", 0.5011, 0.25, 0.5883], ["Ag", "2e", 0.6369, 0.25, 0.9588], ["As", "2e", 0.2501, 0.25, 0.9183], ["As", "2e", 0.7526, 0.25, 0.415], ["As", "2e", 0.7581, 0.25, 0.7502]]}}, "values": {"formation_energy_eV_per_atom": -0.894, "energy_above_hull_meV_per_atom": 8, "cohesive_energy_eV_per_atom": 3.5, "band_gap_eV": 0.0, "states_at_fermi_level_per_eV_per_atom": 0.001, "unenhanced_sommerfeld_coefficient_mJ_per_K2_per_mol_of_atoms": 0.003, "density_g_per_cm3": 5.76, "volume_Å3_per_atom": 21.42, "magnetic_order": "none", "dimensions_of_bonding": 3, "is_polar": false, "nearest_neighbours_Å": {"Ag–As": 2.74, "Ca–As": 2.97}, "neighbours": {"Ca1 and Ca2": "5 As at 2.97 to 3.06 Å and 5 Ag at 3.23 to 3.53 Å", "Ca3": "5 As (1 at 3.00, 2 at 3.06 and 2 at 3.08 Å) and 7 Ag at 3.19 to 3.37 Å", "Ag1": "4 As (2 at 2.74, 1 at 2.76 and 1 at 2.79 Å), 1 Ag at 3.04 Å and 6 Ca (2 at 3.25, 2 at 3.37 and 2 at 3.40 Å) [AgAs₄ tetrahedron, angles 96 to 116°]", "Ag2": "4 As (1 at 2.74, 2 at 2.82 and 1 at 2.83 Å), 3 Ag (1 at 3.04 and 2 at 3.05 Å) and 5 Ca (1 at 3.23, 2 at 3.25 and 2 at 3.33 Å) [AgAs₄ tetrahedron, angles 97 to 116°]", "Ag3": "4 As (1 at 2.74, 2 at 2.75 and 1 at 2.84 Å), 2 Ag at 3.08 Å and 6 Ca at 3.19 to 3.53 Å [AgAs₄ tetrahedron, angles 99 to 115°]", "As1": "4 Ag (2 at 2.75, 1 at 2.76 and 1 at 2.84 Å) and 5 Ca (1 at 2.98, 2 at 3.01 and 2 at 3.08 Å)", "As2": "5 Ag (2 at 2.74, 2 at 2.82 and 1 at 2.83 Å) and 4 Ca (1 at 2.97, 1 at 3.00 and 2 at 3.05 Å)", "As3": "3 Ag (2 at 2.74 and 1 at 2.79 Å) and 6 Ca (2 at 3.04 and 4 at 3.06 Å) [AsAg₃Ca₆ tricapped trigonal prism]"}, "shortest_distances_of_other_pairs_Å": {"Ca–Ca": 3.76}, "lowest_mixture_of_other_formulas": [{"formula": "CaAs", "space_group": "P-62m", "share_of_atoms": 0.667, "formation_energy_eV_per_atom": -1.288, "structure_is_from": "the Materials Project"}, {"formula": "Ag", "share_of_atoms": 0.333}], "energy_above_that_mixture_meV_per_atom": -35}, "measured": ["Measured on CaAgAs (P-62m): volume 21.32 Å³/atom (diffraction)."], "notes_on_the_results": {"notes": ["The states at the Fermi level are averaged over about 0.1 eV. The mesh of k-points doesn't resolve so few, so they and the Sommerfeld coefficient are only rough.", "Through its 5 As, Ca1 shares edges with 7 Ca and 5 Ag, and corners with 8 Ca (Ca–As–Ca 135 to 139°) and 8 Ag. Through its 5 As, Ca2 shares edges with 6 Ca and 6 Ag, and corners with 7 Ca (Ca–As–Ca 122 to 139°) and 9 Ag. Through its 5 As, Ca3 shares edges with 5 Ca and 7 Ag, and corners with 11 Ca (Ca–As–Ca 122 to 139°) and 5 Ag. Through its 4 As, Ag1 shares edges with 7 Ca and 1 Ag, and corners with 5 Ca and 11 Ag (Ag–As–Ag 103 to 142°). Through its 4 As, Ag2 shares edges with 5 Ca and 3 Ag, and corners with 8 Ca and 8 Ag (Ag–As–Ag 99 to 142°). Through its 4 As, Ag3 shares edges with 6 Ca and 2 Ag, and corners with 9 Ca and 7 Ag (Ag–As–Ag 102 to 128°).", "The crystal lies 8 meV per atom above another structure of this formula, a measured one (COD 7209305) in space group P-62m. That structure has a formation energy of −0.902 eV per atom and 21.4 Å³ per atom, and is listed with 9 atoms in its primitive cell. On its own mesh of k-points, that structure's gap is 0.3 eV in r²SCAN (a full calculation, which looks between those k-points, may find it up to 1 eV narrower, or closed).", "No moments survive from a start with parallel spins.", "Any gap is under 0.05 eV, as the valence and conduction bands touch or nearly do. They are at most 0.01 eV apart.", "Its bands, in r²SCAN, touch or overlap only slightly, and that functional can close a real gap."]}, "run_times": {"relaxation_and_ground_state": ["The learned potential PET-MAD, first guess at the structure, which DFT may not use (18 atoms): 15 s on 4 vCPUs (AMD EPYC).", "r²SCAN single point, 3 runs (18 atoms): from 15 s (30 k-points, light settings) to 43 s (24 k-points, spin-polarised) on 4 vCPUs, summing to 80 s.", "r²SCAN single point, 2 runs (18 atoms): 7 s (120 k-points) and 9 s (128 k-points) on 16 vCPUs (AMD EPYC).", "r²SCAN relaxation (18 atoms, 60 k-points, 4 steps): 18 s on 16 vCPUs (Intel Xeon).", "r²SCAN single point with band energies, 4 runs (18 atoms, 60 k-points): from 7 s (bands at 14 k-points) to 20 s (bands at 131 k-points) on 16 vCPUs (AMD EPYC), summing to 45 s.", "Together these used 27 vCPU-minutes."]}}